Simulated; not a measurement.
{"material": "amorphous SiTiO₄ on Si", "family": "amorphous insulators on silicon, germanium and other cubic channels", "design": {"channel": "Si", "host": "Si", "guest": "Ti", "share": 0.5, "nitrogen": 0}, "what": "one cell of amorphous SiTiO₄", "formula": "Ti18O72Si18", "method": "Quenched from the melt with the learned potential PET-MAD, which also gave the vibrations, and relaxed with its cell in r²SCAN (our DFT code). The gap with vibrations is from one snapshot, so its difference from the gap at rest is noisy. A gap is at Γ. It passes over one filled level for every 20 anions, and up to as many empty ones that are spread over fewer than ten atoms. The optical permittivity is from r²SCAN in VASP.", "check_against_measurements": {"summary": "This method failed its check, against internal photoemission from one group on 12 channels and photoemission from seven groups on silicon. Between channels, a change in the insulator's conduction edge over the channel's valence edge was 0.68 eV off (root mean square), where 0.5 was allowed and predicting no change gives 0.70. A change of insulator was 0.69 eV off for electrons, against 0.64, and 0.87 for holes, against 0.92. Without silica, both were about twice as far off as predicting no change. Against internal photoemission, the conduction edges of insulators other than silica lay 0.5 eV too low on silicon, on average, and 0.5 eV too high on germanium. Barriers for holes were 0.7 eV too high on average, and Al₂O₃'s and HfO₂'s on silicon 0.9 to 2.3 eV too high. Nine of the alloy channels weren't compared, SiGe among them. The channel's gap, which the barrier for electrons subtracts, is unchecked, as are the density, the permittivity and the bonds.", "properties": {}}, "caveats": ["By our own rule, a cell is partly crystallised if its cations' strongest Bragg peak is over half a perfect crystal's. Glassy ones have 0.15 to 0.4 of it, and some lie between.", "The hybrid's gaps of these glasses can miss those of real films by about 2 eV either way. Silica's is 9.9 eV against a measured 8.9 (Afanas'ev and Stesmans, 2000)."], "quench_ps": 13.8, "partly_crystallised": false, "density_g_cm3": 2.361, "optical_permittivity_zz": 2.823, "gap_ev": {"r2scan": 3.884, "hse06": 4.99, "dielectric_dependent_pbe0": 6.995, "dielectric_dependent_pbe0_with_vibrations": 6.687}, "cations": {"Si": {"anions_around": 4.0, "median_bond_angstrom": 1.621}, "Ti": {"anions_around": 4.722, "median_bond_angstrom": 1.834}}, "largest_force_left_ev_angstrom": 0.03, "structure_from_learned_potential": {"lattice_angstrom": [[12.058, 0.0, 0.0], [0.0, 12.058, 0.0], [0.0, 0.0, 12.058]], "sites_fractional": [["O", 0.8569, 0.4936, 0.7084], ["O", 0.0804, 0.1945, 0.5534], ["Si", 0.9513, 0.2472, 0.2869], ["O", 0.1027, 0.9192, 0.2171], ["O", 0.4046, 0.2792, 0.1833], ["O", 0.0781, 0.5429, 0.1419], ["O", 0.4581, 0.0131, 0.7629], ["O", 0.9918, 0.7462, 0.2984], ["O", 0.6476, 0.4988, 0.0265], ["Ti", 0.0967, 0.9438, 0.7893], ["O", 0.9678, 0.0243, 0.8106], ["Ti", 0.9848, 0.8843, 0.3389], ["O", 0.8712, 0.5898, 0.0556], ["O", 0.2326, 0.0662, 0.1264], ["O", 0.4706, 0.2232, 0.8023], ["O", 0.149, 0.6577, 0.6197], ["O", 0.7123, 0.6358, 0.4273], ["O", 0.1189, 0.5441, 0.3832], ["Ti", 0.7622, 0.9578, 0.306], ["O", 0.5292, 0.5678, 0.5164], ["O", 0.127, 0.9952, 0.6462], ["O", 0.4056, 0.6579, 0.0661], ["Ti", 0.2578, 0.0929, 0.9863], ["Si", 0.3596, 0.3378, 0.0706], ["Ti", 0.3193, 0.0003, 0.7055], ["Si", 0.7061, 0.1647, 0.9798], ["O", 0.2204, 0.8349, 0.0482], ["O", 0.9176, 0.2055, 0.4092], ["Ti", 0.4405, 0.3692, 0.7781], ["O", 0.4067, 0.0785, 0.9611], ["Ti", 0.7369, 0.6163, 0.9961], ["Ti", 0.2927, 0.7175, 0.9823], ["Ti", 0.1827, 0.3155, 0.8779], ["Si", 0.7128, 0.1953, 0.226], ["Si", 0.1932, 0.2298, 0.6179], ["O", 0.257, 0.3992, 0.3157], ["O", 0.0517, 0.9631, 0.0017], ["O", 0.0149, 0.7627, 0.0863], ["O", 0.2834, 0.251, 0.9973], ["Si", 0.5003, 0.3394, 0.2628], ["O", 0.2535, 0.1485, 0.3412], ["O", 0.6686, 0.737, 0.054], ["Ti", 0.9607, 0.6413, 0.1626], ["Si", 0.0503, 0.9814, 0.5368], ["O", 0.7096, 0.1008, 0.3215], ["O", 0.9028, 0.7066, 0.715], ["O", 0.0137, 0.3648, 0.294], ["Si", 0.4934, 0.1023, 0.8584], ["Si", 0.1607, 0.5001, 0.0457], ["O", 0.3185, 0.5272, 0.4786], ["Si", 0.9473, 0.1806, 0.5371], ["O", 0.6208, 0.0934, 0.902], ["O", 0.494, 0.4696, 0.2315], ["Si", 0.097, 0.8677, 0.0903], ["O", 0.5654, 0.4364, 0.8308], ["O", 0.9141, 0.5554, 0.3039], ["O", 0.2864, 0.1347, 0.6438], ["O", 0.0985, 0.8061, 0.7523], ["Ti", 0.8444, 0.6873, 0.3812], ["Ti", 0.2648, 0.7308, 0.6944], ["O", 0.837, 0.2493, 0.2165], ["O", 0.1107, 0.1692, 0.93], ["O", 0.1951, 0.6072, 0.9736], ["O", 0.256, 0.3074, 0.5287], ["O", 0.0899, 0.0036, 0.4072], ["O", 0.4722, 0.3665, 0.0044], ["Ti", 0.8495, 0.4061, 0.5882], ["Si", 0.2503, 0.5257, 0.3642], ["O", 0.6789, 0.2947, 0.9585], ["O", 0.1033, 0.4117, 0.9594], ["O", 0.2764, 0.4418, 0.0909], ["O", 0.1511, 0.2862, 0.7324], ["O", 0.8951, 0.9716, 0.2447], ["Ti", 0.1529, 0.0709, 0.2632], ["O", 0.3737, 0.6351, 0.656], ["Si", 0.8038, 0.6182, 0.7286], ["Si", 0.5949, 0.3991, 0.9571], ["O", 0.428, 0.4215, 0.64], ["Si", 0.4114, 0.5376, 0.5727], ["O", 0.311, 0.6141, 0.2823], ["Si", 0.6611, 0.5699, 0.5318], ["O", 0.3113, 0.7478, 0.8394], ["O", 0.8373, 0.1394, 0.96], ["O", 0.7, 0.6332, 0.6438], ["O", 0.3059, 0.3961, 0.8422], ["Ti", 0.4422, 0.6098, 0.2036], ["O", 0.3093, 0.8667, 0.6384], ["O", 0.8317, 0.8536, 0.4012], ["Ti", 0.3078, 0.2822, 0.3908], ["O", 0.9331, 0.0475, 0.5553], ["O", 0.6639, 0.8858, 0.2214], ["O", 0.9297, 0.6576, 0.5034], ["O", 0.8722, 0.2571, 0.6163], ["O", 0.235, 0.9997, 0.841], ["O", 0.6824, 0.136, 0.1089], ["O", 0.6242, 0.294, 0.2446], ["Si", 0.0034, 0.477, 0.3685], ["O", 0.4576, 0.3055, 0.3858], ["O", 0.0222, 0.8512, 0.5184], ["Si", 0.6685, 0.7553, 0.1875], ["O", 0.5575, 0.6983, 0.2401], ["O", 0.0412, 0.1629, 0.2298], ["O", 0.7879, 0.7072, 0.2286], ["Ti", 0.9791, 0.087, 0.942], ["O", 0.956, 0.436, 0.4882], ["O", 0.7527, 0.6294, 0.8511], ["Ti", 0.0137, 0.7216, 0.6116], ["O", 0.715, 0.4445, 0.5339]]}, "structure_after_r2scan": {"lattice_angstrom": [[11.666, 0.213, -0.101], [0.213, 12.381, 0.094], [-0.101, 0.094, 12.273]], "sites_fractional": [["O", 0.8599, 0.4927, 0.7022], ["O", 0.0827, 0.1976, 0.5564], ["Si", 0.9555, 0.2499, 0.286], ["O", 0.115, 0.915, 0.2231], ["O", 0.4016, 0.2791, 0.188], ["O", 0.0664, 0.5434, 0.1406], ["O", 0.4742, 0.0172, 0.7702], ["O", 0.9966, 0.7451, 0.302], ["O", 0.6436, 0.5036, 0.0273], ["Ti", 0.1017, 0.9457, 0.7742], ["O", 0.9717, 0.0187, 0.8158], ["Ti", 0.989, 0.8814, 0.3339], ["O", 0.8649, 0.602, 0.0506], ["O", 0.2408, 0.0668, 0.129], ["O", 0.4623, 0.2276, 0.803], ["O", 0.151, 0.6638, 0.6195], ["O", 0.7055, 0.6488, 0.4224], ["O", 0.1153, 0.542, 0.3751], ["Ti", 0.7573, 0.9505, 0.29], ["O", 0.5237, 0.5709, 0.5107], ["O", 0.1253, 0.9944, 0.6358], ["O", 0.3998, 0.6399, 0.0684], ["Ti", 0.2586, 0.097, 0.9908], ["Si", 0.355, 0.3377, 0.0761], ["Ti", 0.3327, 0.997, 0.7136], ["Si", 0.7106, 0.1726, 0.9842], ["O", 0.2205, 0.8263, 0.0499], ["O", 0.9204, 0.2137, 0.4067], ["Ti", 0.4363, 0.3727, 0.7796], ["O", 0.4103, 0.0848, 0.9595], ["Ti", 0.7278, 0.6187, 0.9862], ["Ti", 0.2848, 0.7053, 0.9852], ["Ti", 0.1815, 0.3183, 0.8801], ["Si", 0.717, 0.1879, 0.2234], ["Si", 0.1992, 0.2245, 0.6226], ["O", 0.2615, 0.395, 0.3275], ["O", 0.0503, 0.9701, 0.0214], ["O", 0.0109, 0.7695, 0.0946], ["O", 0.2818, 0.2542, 0.0007], ["Si", 0.5005, 0.3333, 0.2668], ["O", 0.2614, 0.1434, 0.3472], ["O", 0.6599, 0.7376, 0.0465], ["Ti", 0.9514, 0.6499, 0.1626], ["Si", 0.0451, 0.9817, 0.5285], ["O", 0.7144, 0.0924, 0.315], ["O", 0.9036, 0.7003, 0.7138], ["O", 0.0074, 0.3687, 0.289], ["Si", 0.497, 0.1107, 0.8592], ["Si", 0.1477, 0.4981, 0.0453], ["O", 0.3088, 0.527, 0.487], ["Si", 0.9467, 0.1852, 0.5332], ["O", 0.6289, 0.1078, 0.9016], ["O", 0.4966, 0.4614, 0.2386], ["Si", 0.0985, 0.8675, 0.0989], ["O", 0.5601, 0.4341, 0.8395], ["O", 0.906, 0.5618, 0.3035], ["O", 0.2908, 0.124, 0.6456], ["O", 0.099, 0.8087, 0.7466], ["Ti", 0.8437, 0.6928, 0.38], ["Ti", 0.2669, 0.7332, 0.7009], ["O", 0.8409, 0.2425, 0.2118], ["O", 0.1139, 0.1669, 0.9304], ["O", 0.1816, 0.6029, 0.9739], ["O", 0.2675, 0.2986, 0.537], ["O", 0.0888, 0.0023, 0.4033], ["O", 0.4699, 0.3695, 0.0148], ["Ti", 0.8526, 0.4092, 0.5829], ["Si", 0.2513, 0.5203, 0.3679], ["O", 0.6828, 0.301, 0.9714], ["O", 0.0938, 0.4108, 0.9597], ["O", 0.2661, 0.4386, 0.0959], ["O", 0.1605, 0.2783, 0.7365], ["O", 0.8952, 0.9595, 0.2317], ["Ti", 0.1635, 0.0684, 0.2668], ["O", 0.3771, 0.6373, 0.6573], ["Si", 0.8036, 0.6141, 0.7235], ["Si", 0.5923, 0.4025, 0.9657], ["O", 0.4312, 0.4282, 0.6438], ["Si", 0.4095, 0.5409, 0.5753], ["O", 0.3143, 0.6048, 0.2877], ["Si", 0.6601, 0.578, 0.5233], ["O", 0.3107, 0.7353, 0.8453], ["O", 0.8456, 0.1479, 0.9628], ["O", 0.6987, 0.6345, 0.6357], ["O", 0.3004, 0.4027, 0.8477], ["Ti", 0.4441, 0.5993, 0.2055], ["O", 0.3178, 0.8655, 0.6539], ["O", 0.8276, 0.8562, 0.3923], ["Ti", 0.3116, 0.2749, 0.3991], ["O", 0.9291, 0.0559, 0.5478], ["O", 0.6505, 0.8829, 0.2093], ["O", 0.9282, 0.6639, 0.5021], ["O", 0.8683, 0.262, 0.6084], ["O", 0.2385, 0.9972, 0.8383], ["O", 0.6854, 0.1334, 0.1076], ["O", 0.6268, 0.2857, 0.2444], ["Si", 0.9985, 0.4773, 0.3626], ["O", 0.4647, 0.2961, 0.3887], ["O", 0.0162, 0.8556, 0.5152], ["Si", 0.6628, 0.7557, 0.1775], ["O", 0.5579, 0.6918, 0.2327], ["O", 0.0514, 0.1662, 0.2354], ["O", 0.7908, 0.7159, 0.2215], ["Ti", 0.9848, 0.0835, 0.9433], ["O", 0.9591, 0.438, 0.4831], ["O", 0.7469, 0.6232, 0.8421], ["Ti", 0.0121, 0.7271, 0.6109], ["O", 0.7183, 0.4555, 0.5219]]}, "run_times": ["r²SCAN and HSE06 on the channel's crystal in our DFT code (8 atoms): 26 s on 16 vCPUs (Intel Xeon).", "melt, quench and vibrations of the glass with PET-MAD, 6 runs (108 atoms): 1,523 to 1,794 s each on 4 vCPUs (AMD EPYC).", "r²SCAN relaxation of the glass in our DFT code, 6 runs (108 atoms): 120 to 545 s each on 16 vCPUs (AMD EPYC, Intel Xeon).", "levels of the glass in our DFT code, once with HSE06 and twice with dielectric-dependent PBE0, 6 runs (108 atoms): 301 to 599 s each on 16 vCPUs (AMD EPYC, Intel Xeon).", "melt and quench of the insulator on the channel with PET-MAD, 10 runs (224 atoms): 562 to 3,390 s each on 16 vCPUs (AMD EPYC, Intel Xeon).", "r²SCAN relaxation of the stack in our DFT code, 10 runs (224 atoms): 168 to 427 s each on 16 vCPUs (AMD EPYC, Intel Xeon)."]}